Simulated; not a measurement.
{"formula": "LaBiCu2O2Te2", "space_group": "P4mm", "property": "dielectric response", "method": {"name": "r²SCAN perturbation theory, at 0 K", "program": "dft", "known_error": "In our tests of r²SCAN on salts of Pb or Bi, without spin–orbit coupling, the electronic permittivity was typically 26% too low where it was over 10 (6 crystals)."}, "notes": ["r²SCAN can greatly overstate the polar distortion of a salt of Pb or Bi, and the frequencies and the static permittivity may then be well off.", "Our six compounds of Cu had electronic permittivities 15 to 38% too high.", "The indices and the reflectance, at normal incidence, hold well below the gap and above the vibrations, and the polarisability is by Clausius and Mossotti's relation. A single permittivity is a mean over directions, and the single index and the reflectance follow from the mean electronic permittivity. The principal indices are listed lowest first, and the birefringence is their spread.", "Tensors have x along a and y in the plane of a and b, and a Born tensor is that of the atom at its site's listed position, with a row for each direction of the field. An element's sites are numbered in the structure's order.", "The listed frequencies are harmonic, at Γ and transverse, with each degenerate set given once. Stability away from Γ wasn't calculated.", "The remaining notes are on the crystal's structure and ground state.", "r²SCAN puts Cu's and Ag's filled d levels too high, so such a compound's gap is typically 0.6 to 1.1 eV too narrow, and can close.", "With spin–orbit coupling a gap in r²SCAN is usually too narrow, so it needn't be nearer the real one than the gap without."], "caution": "Some of these results are doubtful; see the notes after them.", "values": {"static_permittivity": null, "electronic_permittivity": 13.7, "ionic_permittivity": null, "refractive_index": 3.7, "principal_refractive_indices": [3.274, 3.896, 3.896], "birefringence": 0.622, "reflectance_below_the_gap": 0.33, "electronic_polarisability_Å3_per_formula_unit": 31.0, "static_permittivity_tensor": null, "electronic_permittivity_tensor": [[15.2, 0, 0], [0, 15.2, 0], [0, 0, 10.7]], "born_charges_e": [{"site": "La", "mean": 5.11, "tensor": [[4.5, 0, 0], [0, 4.5, 0], [0, 0, 6.34]]}, {"site": "Bi", "mean": 6.49, "tensor": [[7.32, 0, 0], [0, 7.32, 0], [0, 0, 4.84]]}, {"site": "Cu", "mean": 1.07, "tensor": [[1.32, 0, 0], [0, 1.02, 0], [0, 0, 0.85]]}, {"site": "O", "mean": -4.11, "tensor": [[-3.2, 0, 0], [0, -4.97, 0], [0, 0, -4.15]]}, {"site": "Te1", "mean": -2.97, "tensor": [[-3.39, 0, 0], [0, -3.39, 0], [0, 0, -2.13]]}, {"site": "Te2", "mean": -2.55, "tensor": [[-2.6, 0, 0], [0, -2.6, 0], [0, 0, -2.44]]}], "infrared_active_frequencies_cm-1": [12, 32, 72, 84, 119, 135, 136, 146, 160, 230, 394, 396], "permittivity_that_each_adds": null, "other_optical_frequencies_cm-1": [112, 316], "highest_polar_longitudinal_frequency_cm-1": 474}, "structure": {"cell": {"a": 4.113, "c": 9.483}, "sites": [["La", "1a", 0, 0, 0], ["Bi", "1b", 0.5, 0.5, 0.2513], ["Cu", "2c", 0.5, 0, 0.6305], ["O", "2c", 0.5, 0, 0.1307], ["Te", "1a", 0, 0, 0.4556], ["Te", "1b", 0.5, 0.5, 0.8058]], "relaxed_in": "r²SCAN", "starting_structure": "a calculated one from the Open Quantum Materials Database"}, "ground_state": {"method": "r²SCAN", "program": "dft", "energy_above_hull_meV_per_atom": 60, "magnetic_order": "none"}, "notes_on_the_results": {"notes": ["The least direct gap is only 0.31 eV in r²SCAN, whose gaps are usually too narrow, and spin–orbit coupling is left out, so the electronic permittivity and the figures that follow from it may be far off.", "The static permittivity is too unsure to count as a result. A polar vibration, at 12 cm⁻¹, is too near zero to tell whether the crystal would distort, since for such a vibration a real frequency under 20 cm⁻¹ can't be told from an imaginary one. As calculated, the static permittivity would be 931 in the plane of a and b and 25.7 along c, with a mean of 629. The polar vibrations' mean frequency, weighted by what each adds and taken over inverse squares, is only roughly 12 cm⁻¹.", "The lowest optical vibration's kinetic energy is 59% Bi and 31% Te, and the highest one's 99% O.", "In this method a strain lowers the structure's energy, so it is mechanically unstable, and these values are for it undistorted.", "Spin–orbit coupling closes the gap in r²SCAN, so these values, which leave it out, may be far off."]}, "run_times": {"this_property": ["r²SCAN DFPT Γ-point phonons, permittivity and Born charges with their ground state (8 atoms, 256 k-points, 2,904-point k-mesh for the density and further k-points of its own for the field's response): 2.4 min on 16 vCPUs (Intel Xeon).", "r²SCAN DFPT Γ-point phonons with their ground state (8 atoms, 968 k-points): 2.1 min on 16 vCPUs (Intel Xeon).", "Together these used 72 vCPU-minutes."]}}